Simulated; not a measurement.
{"fragment": "CH2CCHC(CH2)O", "formula": "C5H5O", "face": "Mo(111)", "about": "Part of a network of reactions for the thermal atomic layer deposition of Mo on itself. The slab was cut from the crystal at rev-vdW-DF2's lattice (a = 3.149 Å), and is 9.7 Å thick, with its lowest 50% of atoms held. In rev-vdW-DF2 its surface energy is 8% above that of the lowest face that was tried, (110). In rev-vdW-DF2's tests of this slab with Cl, CO and an adatom, a finer k-mesh than the energies' moved an energy of adsorption by up to 0.03 eV (1.5%), a wider cell (where the site was the same) by 0.010 eV (0.6%), and more held layers by 0.06 eV (3.7%), where the percentages are of those energies' mean size.", "method": "Plane-wave PAW DFT. rev-vdW-DF2 made the structures and vibrations, from starts that learned potentials proposed, and r²SCAN+rVV10, optB88-vdW and RPBE are single points on those structures. optB88-vdW is close kin to rev-vdW-DF2, so their agreement shows little, and RPBE has no dispersion, so it binds large fragments too weakly. A star marks what is adsorbed. Each fragment is alone in its cell on a clean face, where a film that grows is crowded and rough. Energies are electronic, with no zero-point energy unless they say so. The slab is Mo84, with its lowest 42 atoms held, in a cell of 1.20 nm² by 25 Å, with a dipole correction. Its k-mesh is 2×2 shifted for structures and 3×3 shifted for energies, which are extrapolated from a Gaussian smearing of 0.2 eV. Each energy had a search for lower electronic states. rev-vdW-DF2's also tested for a magnet, and the other methods have spin only where it found one. Free molecules and solids were relaxed in rev-vdW-DF2 too, in cells and meshes of their own, and each method has one cutoff for them and the slab. Atoms count as bonded within 1.22 times the sum of their covalent radii plus 0.1 Å, and hollows of different stacking aren't told apart. Wavenumbers are with the slab held still, so by the reduced mass the stretch of a bond to one of its atoms is too low, by up to about half where that atom is much the lighter.", "search": "The learned potential PET-MAD relaxed 112 starts, which were made by docking it at random sites. It then tried 96 changes to the lowest. Another learned potential relaxed 144 more starts. DFT relaxed 5 of the proposed structures.", "known_errors": ["Against 9 binding energies of H, O and small molecules on Ru, Rh and Ir, derived from measurements, the mean absolute error was 0.33 eV (29% of the mean size) in rev-vdW-DF2, 0.49 (43%) in r²SCAN+rVV10, 0.33 (29%) in optB88-vdW and 0.29 (25%) in RPBE. In rev-vdW-DF2, all of them were too strong. RPBE's error is mostly that of NH₃ and two alkanes, which it binds too weakly or not at all. In rev-vdW-DF2, 7 differences between them of over 0.2 eV (0.61 on average) were 25% off, and 100% had the right sign. So rev-vdW-DF2 missed our pass mark (0.2 eV and 25%, with differences under 50% off and 85% right in sign). Trends between faces are barely tested. No measured case had a halogen, a precursor or a large ligand, or was on Mo or a compound.", "A random 75 early fragments were searched again, about three times as hard and from another seed. In rev-vdW-DF2 that found a state over 0.1 eV lower (3% of a mean formation energy) in 6 of them, by at most 0.8 eV. The larger ones among them had had about 50 to 65 starts on PET-MAD, where later ones have 112."], "first_starts_that_became_something_else_on_PET-MAD": {"CH2CCHCCH2* + O*": 1}, "formation_energy_eV": {"reaction": "5 CH4(g) + H2O(g) → CH2CCHC(CH2)O* + 8.5 H2(g)", "rev-vdW-DF2": 3.11, "r²SCAN+rVV10": 3.52, "optB88-vdW": 3.07, "RPBE": 5.26, "range": "2.19 eV, 59% of their mean size (0.45 eV without RPBE)", "signs": "agree"}, "in_rev-vdW-DF2": {"bonded": "C to 2 Mo (×2); C to 1 Mo (×2); O to 2 Mo", "bonds_to_the_slab_Å": {"C1–Mo(s)": [2.34, 2.42], "C4–Mo(s)": [2.21, 2.23], "C5–Mo(s)": [2.46], "C8–Mo(s)": [2.28], "O11–Mo(s)": [2.12, 2.2]}, "own_bonds_Å": {"C1–C4": 1.46, "C4–C5": 1.45, "C5–C7": 1.45, "C7–C8": 1.41, "C7–O11": 1.36}, "bader_charge_e": -1.75, "bader_charges_e": {"C1": -0.34, "C4": -0.44, "C5": -0.19, "C7": 0.52, "C8": -0.26, "O11": -1.14}, "work_function_eV": {"clean": 4.27, "with_it": 4.02}, "d_band_centre_of_the_bonded_atoms_when_clean_eV": -0.13, "largest_move_of_a_slab_atom_Å": 0.25, "wavenumbers_cm-1": "115 148 209 258 267 301 342 350 390 455 519 580 589 628 656 682 793 868 886 949 965 1054 1152 1215 1267 1335 1363 1432 2731 2929 2958 2981 3080", "poses_and_their_eV_above_it_on_the_structures_mesh": [["C to 2 Mo (×2); C to 1 Mo (×2); O to 2 Mo", 0.0], ["C to 2 Mo (×3); C to 1 Mo (×2); O to 1 Mo", 0.19], ["C to 2 Mo (×3); C to 1 Mo (×2); O to 1 Mo", 0.2], ["C to 2 Mo (×3); C to 1 Mo (×2); O to 2 Mo", 0.38]], "structure_Å": "C1 0.00 0.00 1.53; H2 -0.57 -0.91 1.87; H3 0.94 0.13 2.09; C4 -0.85 1.17 1.33; C5 -0.61 2.49 1.85; H6 0.07 2.66 2.71; C7 -1.76 3.38 1.80; C8 -1.83 4.73 2.21; H9 -0.97 5.15 2.73; H10 -2.81 5.07 2.56; O11 -2.91 2.82 1.33; Mo(s) -0.34 0.53 -0.73; Mo(s) 0.51 -1.85 0.05; Mo(s) -2.72 1.10 0.12; Mo(s) 1.12 2.58 0.11; Mo(s) -1.95 5.54 0.08; Mo(s) -3.69 3.49 -0.62"}, "run_times": ["a search for a fragment's poses with the learned potential PET-MAD (95 atoms): 1,116 s on 16 vCPUs (Intel Xeon).", "relaxations with a learned potential, and not DFT (95 atoms): 24 s on one shared H100.", "rev-vdW-DF2 relaxation of a slab, 6 runs (84 to 95 atoms): 71 to 533 s each on 16 vCPUs (Intel Xeon).", "rev-vdW-DF2 single point on a slab, with a search for lower electronic states, 3 runs (84 to 95 atoms): 55 to 929 s each on 16 vCPUs (AMD EPYC, Intel Xeon).", "r²SCAN+rVV10 single point on a slab, with a search for lower electronic states, 2 runs (84 to 95 atoms): 183 to 509 s each on 16 vCPUs (AMD EPYC, Intel Xeon).", "optB88-vdW single point on a slab, with a search for lower electronic states, 2 runs (84 to 95 atoms): 81 to 704 s each on 16 vCPUs (Intel Xeon).", "RPBE single point on a slab, with a search for lower electronic states, 2 runs (84 to 95 atoms): 88 to 168 s each on 16 vCPUs (AMD EPYC, Intel Xeon).", "rev-vdW-DF2 force constants of an adsorbate by finite differences in the DFT code, 2 runs (95 atoms): 931 to 1,042 s each on 16 vCPUs (AMD EPYC)."]}